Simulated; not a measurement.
{"film": "amorphous In–Hf oxide (In:Hf = 5:1)", "defect": "an oxygen vacancy", "series": "Oxygen vacancies in amorphous In–Hf oxide (In:Hf = 5:1), from site to site", "method": "Plane-wave PAW DFT in our DFT code, at the one k-point (¼, ¼, ¼) and at the film's own fixed lattice. r²SCAN found the structures, with the middle of a smooth cutoff at 330 eV in the searches and then at 540 eV. HSE06, DD-PBE0 and HISS are single points at those structures, at 510 eV. DD-PBE0 has 1/ε∞ = 0.243 of exact exchange, by the film's calculated ε∞, and HISS is a double range-separated hybrid. An even number of electrons was relaxed without spin, and then tested for a lower magnetic state in r²SCAN, but in the hybrids only at saddles with a narrow gap. \"HSE06, relaxed\" is no single point, but has each structure converged again in HSE06. At each charge DFT relaxed starting structures about the site, and for a full shell that stayed there a learned potential proposed more. The lowest form at the site was taken, which needn't be the lowest in the cell. Where hops were searched, it then settled, step by step, into any lower minimum that it reaches with its electrons kept, either over less than 0.2 eV or, if that minimum is no hop away, by a way no higher than its lowest hop. Values are for the settled form unless they say otherwise. A vacancy lies at that O site of the perfect film which is left over when all O are matched to those by the least movement, so it can move while trapped electrons stay on some of the same metals. An ionised one often settles at another site, and its main level then includes that move. Annealing, which wasn't done, would let an ionised one find lower sites and the glass close up further about it, and so raise its levels. Where no other start held two electrons, some moved metals or an O by 1 to 3 Å to make room for them, and how fast such a form arises is unknown. A formation energy has the Fermi level at the conduction edge, counts O from ½O₂ and H from ½H₂ at rest, and has Kumagai and Oba's correction for a charge's images. A level (q/q′) is the Fermi level at which those charges tie. Levels are counted from the same method's conduction edge in the perfect cell, with its atoms at rest, so a negative one is in the gap and a positive one in the band. That edge is at Γ, from a 2×2×2 mesh. Electrons that spread over more than a quarter of the atoms are the band's, and give no value. Atoms' shares and charges, lengths and harmonic wavenumbers are r²SCAN's. A free energy adds the ideal gas and three modes for each atom that comes or goes, and no other change in the film's vibrations or edges. To see whether the glass itself had relaxed, each full shell's form was undone, with any missing O put back in the best of up to 25 holes. A form one hop away wasn't, and may include such a gain. It's the end of one of the lowest few hops, and others may end lower. A metal counts as bonded to O and to H within 2.65 and 2.45 Å for In and 2.75 and 2.45 Å for Hf. A bond to O is broken or made if it passes that by 0.15 Å on both sides. Coordinates are in Å from the O, the vacant site, the H or the middle of two H.", "film's_making": "The film is modelled by 6 cubic and periodic cells of 155 atoms, with no surface and no hydrogen of their own. They're fully oxidised (In at +3, Hf at +4), so no cation dopes them, and they have no carriers. A learned potential cooled each from a melt, at 30 K/ps from 1,900 to 700 K, at no pressure. Its cations began mixed at random, and cells so small can't show whether they would separate. 5 more of this film's cells were dropped for beginning to crystallise. r²SCAN relaxed the cells to zero pressure, though a cube keeps a shear stress, mostly of 1 to 2 GPa, and aged them: it put a vacancy (neutral, and +2) or a proton at each O, or a hydride beside each metal atom, relaxed, undid that and relaxed again, and kept forms that were over 0.04 eV lower with no O–O or metal–metal bond. A wider search can still find lower ones. A sputtered or ALD film isn't made so, and its structure may differ.", "known_errors": "A random sample of defects was repeated, across some tens of amorphous oxides of In or Sn with various other cations. At the same structures, 34 r²SCAN levels differed in VASP by 0.03 eV, and 70 formation energies by 0.05 (root mean squares; 2 and 4% of the gap). From each method's conduction edge, 136 levels lay on average 0.53 eV higher in r²SCAN than in the RPA with G₀W₀'s edge, and 0.38 higher in HSE06 (20 and 14% of G₀W₀'s gap). DD-PBE0's and HISS's differed from the RPA's by 2 and 4% of it (root mean squares), though their gaps are 19 and 23% wider. None of those was a one-electron level, or that of a hydroxyl's own search. The following tests are of the same methods in amorphous In–Ga–Zn oxides, and not in this film. At 34 sites r²SCAN's search was repeated with twice the effort and another seed. Of their 60 forms, 49 kept their energy within 0.05 eV. Seven came out lower, by up to 0.4 eV (about 30% of r²SCAN's gap), and four higher, by up to 0.75. Forms in five compositions were relaxed again in cells eight times as large, in r²SCAN at the lower cutoff and with no new search. Some bare vacancies then gave their electrons to the band, and fell by 0.4 to 1.5 eV (30% of r²SCAN's gap or more), so the small cell can hold forms that a film wouldn't. They were all three neutral ones whose filled level lay within 0.3 eV of the conduction edge, three of 13 from there to 0.7, and seven of nine at +1 within 0.6, but none of 13 deeper forms. With electrons kept at the defect, 39 levels moved by 0.05 eV (root mean square; 4% of that gap), and 81 formation energies by 0.06, but 20 others, in which more than five atoms move over 0.5 Å, by 0.18 (15%). Where the ionised vacancy barely stays at its site, how far it settles depends on the search. ", "lab_check": "Nothing that this method gives for defects in this film has been checked against measurements. Against six measured amorphous oxides with Sn or Mg, HSE06's gaps were on average 31% too narrow, and HISS's and DD-PBE0's 12 and 15% off (root mean squares). What follows is of the same method in oxides of In, Ga and Zn alone. We found no measured thermodynamic level or formation energy of this defect in an amorphous film, so those and their trends with composition are unchecked. In crystalline ZnO, each method makes the vacancy deep, with no stable +1 charge, as is observed. Its filled level's depth there was 32% (1.0 eV) less than its absorption peak's energy in HSE06, which misses our bar of 0.8 eV, and 9 to 11% less in DD-PBE0 and HISS. With no bar set, 53 neutral vacancies' filled levels in amorphous InGaZnO₄ were compared with the mean optical depths of states in two sorts of transistor, which were put down to vacancies only by comparison with DFT. On average HSE06's were 17 and 31% too shallow, DD-PBE0's 36 and 13% too deep, and HISS's within 15%. HSE06's gap of amorphous InGaZnO₄ is 21% under measured ones, and DD-PBE0's and HISS's are 8 to 9% over.", "cell": {"atoms": "In50 Hf10 O95", "side_Å": 12.59, "film's_density_g/cm³": 7.47}, "site": "cell 5, site 134 (In4), an O that was chosen at random, apart from its cell's others", "that_O_in_the_perfect_film": {"its_metals_(and_how_many_O_each_has)": "In at 2.10 Å (6 O), In at 2.14 Å (6 O), In at 2.22 Å (6 O), In at 2.29 Å (6 O)", "Bader_charge_e": -1.28, "electron's_potential_energy_over_the_mean_at_O_eV": -0.45, "atoms_within_3.5_Å_xyz": "O 0.00 0.00 0.00; In 1.22 1.15 1.27; In 1.06 -1.84 0.27; In -0.11 0.22 -2.20; In -2.28 -0.01 0.27; O 0.92 -1.62 -2.00; O -2.11 -0.48 -1.79; O 0.80 -0.67 2.63; O -2.06 2.17 0.05; O -2.09 -2.12 0.81; O -2.10 0.38 2.34; O 1.15 3.00 0.28; O 3.00 1.16 -0.21; In -1.21 -1.61 2.77"}, "cell's_gap_eV": {"r²SCAN": 1.55, "HSE06": 2.49, "DD-PBE0": 3.13, "HISS": 3.42, "HSE06, relaxed": 2.54}, "calculated_static_permittivity_in_the_correction": 18.2, "charges": [{"charge": "+2", "starting_structures": "30, of which 10 went to another place or bonding", "has_settled_at_another_O_site": {"its_metals_(and_how_many_O_each_has)": "Hf at 2.08 Å (6 O), In at 2.20 Å (6 O), In at 2.22 Å (6 O), In at 2.30 Å (6 O)", "Bader_charge_e": -1.31, "electron's_potential_energy_over_the_mean_at_O_eV": 0.04}, "from_the_chosen_site_Å": 3.67, "film's_change": {"furthest_move": "O by 2.98 Å", "move_over_0.5_Å": "3 O", "bonds_broken": "4 In–O and 1 Hf–O", "bonds_made": "4 In–O"}, "atoms_within_3.5_Å_xyz": "O 0.33 1.80 0.43; O 0.88 -0.74 -1.92; In 0.45 1.33 -1.75; Hf -0.03 -2.18 -0.83; In 1.01 0.51 2.08; In -1.72 1.59 0.93; O -1.94 0.96 -1.30; O -1.19 -2.25 0.87; O -1.09 0.21 2.54; O 2.83 0.37 1.04; O -1.87 -2.13 -1.73; O 1.46 -3.01 0.36; O 2.66 1.51 -1.65", "formation_energy_eV": {"r²SCAN": 2.7, "HSE06": 2.67, "DD-PBE0": 3.27, "HISS": 3.62, "HSE06, relaxed": 2.7}, "of_which_the_images'_correction_in_r²SCAN_eV": 0.28, "a_lower_form_one_hop_away": {"hop": "the vacancy moves", "barrier_in_r²SCAN_eV": 0.61, "formation_energy_eV": {"r²SCAN": 1.91, "HSE06": 1.86, "DD-PBE0": 2.46, "HISS": 2.75, "HSE06, relaxed": 1.9}}, "formation_energy_at_the_chosen_site,_before_it_settles_eV": {"r²SCAN": 3.73, "HSE06": 3.71, "DD-PBE0": 4.31, "HISS": 4.72}}, {"charge": "+1", "starting_structures": "5, of which 2 gave electrons to the conduction band", "trapped_electrons": {"of_the_highest_filled_level": "In with 5 O has 13% (and gains 0.26 e), In with 5 O has 6% (and gains 0.13 e)", "closest_of_those_metals": "In–In at 3.88 Å, against 3.83 in the perfect film"}, "film's_change": {"furthest_move": "O by 0.54 Å", "move_over_0.5_Å": "1 O", "bonds_broken": "2 In–O"}, "trapped_electrons'_Kohn–Sham_level_eV": {"r²SCAN": -0.08, "HSE06": -0.36, "DD-PBE0": -0.93, "HISS": -0.65, "HSE06, relaxed": -0.41}, "formation_energy_eV": {"r²SCAN": 3.89, "HSE06": 3.8, "DD-PBE0": 4.12, "HISS": 4.63, "HSE06, relaxed": 3.85}, "of_which_the_images'_correction_in_r²SCAN_eV": 0.08}, {"charge": "0", "starting_structures": "35", "trapped_electrons": {"of_the_highest_filled_level": "In with 5 O has 21% (and gains 0.70 e), In with 5 O has 11% (and gains 0.30 e)", "closest_of_those_metals": "In–In at 2.87 Å, against 3.16 in the perfect film"}, "film's_change": {"furthest_move": "O by 0.60 Å", "move_over_0.5_Å": "1 O", "bonds_broken": "1 In–O and 1 Hf–O"}, "atoms_within_3.5_Å_xyz": "In 1.13 0.95 1.08; In 0.96 -1.82 0.35; In -2.33 0.01 0.28; In -0.11 0.29 -2.34; O -1.57 -1.98 0.58; O 0.88 -1.52 -1.91; O -2.04 -0.39 -1.77; O -1.99 2.13 0.05; O 0.70 -0.76 2.78; O -2.10 0.35 2.34; O 1.26 2.91 0.23; O 0.23 2.10 2.64; In -1.21 -1.69 2.76; O 3.26 1.17 -0.30", "trapped_electrons'_Kohn–Sham_level_eV": {"r²SCAN": -0.69, "HSE06": -1.19, "DD-PBE0": -1.8, "HISS": -1.67, "HSE06, relaxed": -1.36}, "formation_energy_eV": {"r²SCAN": 3.71, "HSE06": 3.33, "DD-PBE0": 3.35, "HISS": 3.68, "HSE06, relaxed": 3.32}}], "level_(+2/0)_from_the_conduction_edge_eV": {"r²SCAN": 0.51, "HSE06": 0.33, "DD-PBE0": 0.04, "HISS": 0.03, "HSE06, relaxed": 0.31}, "that_level_with_the_lower_forms_one_hop_away_eV": {"r²SCAN": 0.9, "HSE06": 0.73, "DD-PBE0": 0.44, "HISS": 0.46, "HSE06, relaxed": 0.71}, "stable_charge_at_the_conduction_edge,_before_any_hop": {"r²SCAN": "+2", "HSE06": "+2", "DD-PBE0": "+2", "HISS": "+2", "HSE06, relaxed": "+2"}, "those_methods_agree_on_it": true, "levels_with_every_charge_at_the_chosen_site_eV": {"(+2/0)": {"r²SCAN": -0.01, "HSE06": -0.19, "DD-PBE0": -0.48, "HISS": -0.52}, "(+2/+1)": {"r²SCAN": 0.17, "HSE06": 0.09, "DD-PBE0": -0.19, "HISS": -0.09}, "(+1/0)": {"r²SCAN": -0.19, "HSE06": -0.47, "DD-PBE0": -0.77, "HISS": -0.95, "HSE06, relaxed": -0.53}}, "correlation_energy_U_there,_the_second_electron's_level_less_the_first's_eV": {"r²SCAN": -0.35, "HSE06": -0.57, "DD-PBE0": -0.59, "HISS": -0.86}, "notes": ["At charge +1, in r²SCAN, HSE06 and relaxed HSE06, the highest filled level lies over the conduction edge or within 0.6 eV of it, so in a larger cell the band may take its electrons."], "note_on_the_runs": "A run of rough relaxations has up to four, with the time of all and the steps of the longest.", "run_times": ["rough r²SCAN relaxations of a search, in our DFT code, 26 runs (154 to 155 atoms): 79 to 2,652 s each on 4 vCPUs (AMD EPYC, Intel Xeon).", "relaxations with a learned potential, and not DFT, 2 runs (154 atoms): 7 to 8 s each on one shared H100.", "r²SCAN relaxation and single point, in our DFT code, 5 runs (154 to 155 atoms): 250 to 796 s each on 8 vCPUs (AMD EPYC, Intel Xeon).", "single points in HSE06, DD-PBE0, HISS, with the search for lower states, in our DFT code (154 atoms): 911 s on 16 vCPUs (AMD EPYC).", "HSE06 relaxation and single point, in our DFT code, 5 runs (154 to 155 atoms): 21 to 51 s each on one H100.", "single points in HSE06, DD-PBE0, HISS, with the search for lower states, in our DFT code, 4 runs (154 to 155 atoms): 44 to 116 s each on one H100.", "the molecule O₂ in each method, in our DFT code (2 atoms): 53 s on one H200.", "r²SCAN force constants by finite differences, in our DFT code (155 atoms): 223 s on 8 vCPUs (AMD EPYC).", "single points in r²SCAN, HSE06, DD-PBE0, HISS, with the search for lower states, in our DFT code (155 atoms): 121 s on one H100.", "single points in HSE06, with the search for lower states, in our DFT code (155 atoms): 42 s on one H100."]}